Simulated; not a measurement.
{"property": "migration barrier of a dopant or an impurity", "host": "Si3N4", "host_structure": "β-phase", "guest": "Zn", "defect": "interstitial Zn", "charge": 0, "unpaired_electrons": 0, "choice_of_charge": "A rough first look in r²SCAN tried the charges +2 and 0. This one was taken as the lowest of those over part of the gap. It needn't be the stable one at a given Fermi level.", "definition": "The highest point of the lowest path that was found on which the guest can travel without end in at least one direction, counted from the defect's lowest form (a form is a relaxed local minimum), at a fixed charge and spin. As for diffusion in equilibrium, the path needn't pass through that form, though a guest that starts there has to get out of it first. The guest may take a host atom's site while that atom stays beside it (within 3.3 Å for the lowest form, unless the path has a lower one, and about 4.3 Å on the way, or 0.3 Å more in the larger cell). It leaves out the energy to form the defect, and any trapping at others.", "method": "Plane-wave PAW DFT in our DFT code, on the host's r²SCAN lattice, with the supercell fixed and all atoms free. Forms were relaxed from many starts and joined by climbing-image elastic bands, in r²SCAN at 420 eV, in 126 sites with one mean-value k-point. The search then went on from its low forms and hops in 280 sites with the Γ point. In all it took 62 relaxations and 40 bands in r²SCAN. r²SCAN's barrier is from single points on the deciding structures, at 520 eV with one mean-value k-point. HSE06's adds to each of those the change from r²SCAN to HSE06 in the 126-site cell, where both relaxed the forms and the bands. HSE06 had no search of its own. The barrier has no spin polarisation. Single points at 420 eV, with the searches' k-points, then tested the lowest form and the highest saddle against r²SCAN's triplet and, if that lay under 2.5 eV above, against a start with opposite spins. Warnings about magnetism can come from those. There is no zero-point, thermal, spin–orbit or added dispersion term.", "known_errors": "Against measured barriers of interstitials, r²SCAN missed 13 in covalent semiconductors, mostly silicon, by 0.11 eV on average (at worst 0.75 too low); 5 of H, Li and He in TiO₂, SnO₂ and In₂O₃ by 0.42 eV on average (at worst 1.15 too low); and 10 loosely measured ones, most in nitrides, by 0.43 eV on average (at worst 1.15 too low). HSE06 did about as well. None was of a halogen or in HfO₂, ZrO₂ or Al₂O₃, and a measured barrier can include trapping or be along a harder direction. The search can miss a lower form or path. A second one, with other random starts and twice the effort, moved 3 of 97 barriers by over 0.1 eV. VASP, on the same structures, came within 0.02 eV of 18 r²SCAN barriers of closed-shell defects in hosts with a gap, on average, and 0.11 at worst.", "migration_barrier_eV": {"r2SCAN": 0.03, "HSE06": 0.02}, "r2SCAN_barrier_is_for_travel": "along [0 0 1]", "directions": {"about": "These are r²SCAN's as relaxed, and those by extent count from form A. Directions and planes are in the conventional cell, and stand for their equivalents, which together may span more dimensions than one path does. All but the lowest had a lighter search, and so are upper bounds.", "r2SCAN_barriers_by_extent_of_travel_eV": {"along [0 0 1]": 0.03}}, "path": {"about": "Structures and energies here are r²SCAN's as relaxed, before the final single points, and energies count from form A. A letter stands for all of a form's copies by symmetry, and a hop may be taken either way. Up to five of the lowest forms are listed, with those on the path. Other atoms than those named may lie well off their sites.", "forms": {"A": {"r2SCAN_energy_eV": 0.0, "is": "Zn between the sites. Nearest to the guest are 3 N at 2.56 Å, 3 Si at 2.71 Å, 6 N at 2.83 to 2.86 Å and at least 6 Si at 3.07 to 3.10 Å."}, "B": {"r2SCAN_energy_eV": 1.59, "is": "Zn 0.8 Å from a site of Si, with a displaced Si atom 2.5 Å from it. Nearest to the guest are 3 N at 1.82 to 1.94 Å and 1 N at 2.21 Å."}, "C": {"r2SCAN_energy_eV": 4.65, "is": "Zn between the sites. Nearest to the guest are 2 N at 1.85 Å and 2 Si at 2.20 Å."}, "D": {"r2SCAN_energy_eV": 4.74, "is": "Zn between the sites. Nearest to the guest are 2 N at 1.84 to 1.96 Å and 1 Si at 2.10 Å."}, "E": {"r2SCAN_energy_eV": 4.75, "is": "Zn between the sites. Nearest to the guest are 3 N at 1.92 to 2.06 Å and 5 Si at 2.24 to 2.32 Å."}}, "hops": [{"hop": 1, "between": ["A", "A"], "largest_moves": "Zn by 1.4 Å", "r2SCAN_energies_along_it_eV": [0.0, 0.02, 0.03, 0.02, 0.0], "is_the_highest": true}], "a_sequence_of_hops_that_repeats": [1], "at_the_highest_saddle": "Nearest to the guest are 6 N at 2.63 Å, 6 Si at 2.81 Å and at least 6 N at 3.23 Å."}, "r2SCAN_as_relaxed_by_sites_in_the_supercell_eV": {"126": 0.03, "280": 0.03, "126, for the larger cell's form and saddle": 0.03}, "structures": {"about": "The cells are the host's r²SCAN ones. The atoms are those within 4.5 Å of the guest, in Å from it, as r²SCAN relaxed them. The saddle needn't lie beside the lowest form.", "space_group": "P6_3/m (176)", "conventional_cell_ang": [[7.605, 0.0, 0.0], [-3.803, 6.587, 0.0], [0.0, 0.0, 2.906]], "supercell_ang": [[0.0, 0.0, 14.528], [15.211, 0.0, 0.0], [-7.606, 13.173, 0.0]], "lowest_form": ["Zn 0.00 0.00 0.00", "N -1.10 2.31 0.03", "N -1.45 -2.11 0.03", "N 2.55 -0.20 0.03", "Si 2.23 1.53 0.03", "Si -2.44 1.17 0.03", "Si 0.21 -2.70 0.03", "N -2.44 0.19 -1.42", "N 1.39 2.02 -1.42", "N 1.06 -2.22 -1.42", "N -2.44 0.19 1.48", "N 1.05 -2.21 1.48", "N 1.39 2.01 1.48", "Si -0.22 2.71 -1.42", "Si -2.24 -1.55 -1.42", "Si 2.46 -1.17 -1.42", "Si -0.22 2.71 1.49", "Si -2.24 -1.55 1.49", "Si 2.46 -1.17 1.49", "N 2.39 -0.20 -2.86", "N -1.02 2.17 -2.86", "N -1.37 -1.97 -2.86", "N -1.02 2.17 2.93", "N 2.39 -0.21 2.93", "N -1.37 -1.97 2.93", "Si 2.21 1.53 -2.87", "Si -2.43 1.15 -2.87", "Si 0.22 -2.68 -2.87", "Si -2.43 1.15 2.93", "Si 2.21 1.52 2.93", "Si 0.22 -2.68 2.93", "N 3.82 2.21 0.03", "N -3.82 2.20 0.03", "N 0.00 -4.41 0.03"], "highest_saddle": ["Zn 0.00 0.00 0.00", "N 1.09 -2.28 0.73", "N 1.43 2.08 0.73", "N 2.52 -0.20 -0.73", "N -2.52 0.20 0.73", "N -1.43 -2.08 -0.73", "N -1.09 2.28 -0.73", "Si 2.45 -1.17 0.72", "Si -2.24 -1.54 0.72", "Si -0.21 2.71 0.72", "Si 0.21 -2.71 -0.73", "Si 2.24 1.54 -0.73", "Si -2.46 1.17 -0.73", "N 2.39 -0.20 2.17", "N -1.37 -1.97 2.17", "N -1.02 2.17 2.17", "N 1.02 -2.17 -2.17", "N 1.37 1.97 -2.17", "N -2.39 0.20 -2.17", "Si 2.22 1.54 2.18", "Si 0.22 -2.70 2.18", "Si -2.44 1.16 2.18", "Si 2.44 -1.16 -2.18", "Si -0.22 2.70 -2.18", "Si -2.22 -1.54 -2.18", "N 1.02 -2.18 3.63", "N 1.38 1.97 3.63", "N -2.39 0.21 3.63", "N 2.39 -0.21 -3.63", "N -1.38 -1.97 -3.63", "N -1.02 2.18 -3.63", "N 3.82 -2.21 0.73", "N 0.00 4.42 0.73", "N -3.82 -2.21 0.73", "N 0.00 -4.42 -0.73", "N 3.82 2.21 -0.73", "N -3.83 2.21 -0.73"]}, "warnings_in_any_run_including_those_set_aside": {"cutoff_below_recommended": "The cutoff of 420 eV is below the recommended 500 eV.", "lost_moment": "An atom or the cell lost its initial magnetic moment."}, "run_times": ["a first look at one charge, with several r²SCAN relaxations side by side, in our DFT code (127 atoms): 173 s on 16 vCPUs (AMD EPYC).", "a stretch of the search, which is many r²SCAN relaxations and elastic bands, in our DFT code, 3 runs (127 to 281 atoms): 1,340 to 4,143 s each on 16 vCPUs (AMD EPYC).", "r²SCAN single point, in our DFT code, 2 runs (127 atoms): 26 to 28 s each on 16 vCPUs (AMD EPYC).", "r²SCAN single point, at the higher cutoff and on the finer mesh, in our DFT code, 2 runs (281 atoms): 49 to 63 s each on 16 vCPUs (AMD EPYC).", "relaxations in r²SCAN and then in HSE06, in our DFT code (127 atoms): 96 s on 16 vCPUs (AMD EPYC).", "elastic bands in r²SCAN and then in HSE06, with their ends' relaxations, in our DFT code (127 atoms): 260 s on 16 vCPUs (AMD EPYC).", "HSE06 single point, in our DFT code (127 atoms): 59 s on 16 vCPUs (AMD EPYC).", "r²SCAN single points that test a closed shell against spin-polarised states, in our DFT code (281 atoms): 190 s on 16 vCPUs (AMD EPYC).", "r²SCAN and HSE06 single points that test a closed shell against spin-polarised states, in our DFT code, 2 runs (127 atoms): 336 to 402 s each on 16 vCPUs (AMD EPYC)."]}